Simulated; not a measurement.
{"formula": "Y2Ti3Si4", "space_group": "P2_1/c", "property": "plasma frequency and Fermi velocity", "method": {"name": "r²SCAN", "program": "The DFT code and BoltzTraP2 26.3.1", "known_error": "In our tests on 28 metals, its plasma frequencies missed the measured ones by 13% in the median and were mostly too high, most of all in the magnets Fe and FeSn, at 1.7 and 2.6 times the measured."}, "notes": ["BoltzTraP2 interpolated the bands from 198 irreducible k-points. The sums over the Fermi surface are at 300 K, without spin–orbit coupling. The plasma frequency is Drude's, unscreened. All electrons are taken to have one mean free path λ, which isn't calculated. Correlations that make electrons heavier are left out.", "These are the figures of the magnetic order that is given, and can change much with that order."], "caution": "The crystal's structure or ground state is in some doubt; see the notes after the results.", "structure": {"cell": {"a": 7.051, "b": 7.051, "c": 6.852, "beta": 108.88}, "sites": [["Y", "4e", 0.3096, 0.1694, 0.4327], ["Ti", "2a", 0, 0, 0], ["Ti", "4e", 0.2429, 0.6763, 0.2506], ["Si", "4e", 0.0022, 0.1238, 0.63], ["Si", "4e", 0.4164, 0.5403, 0.6298]], "relaxed_in": "r²SCAN", "starting_structure": "a calculated one from the Alexandria database"}, "values": {"plasma_frequency_eV": 2.17, "rms_fermi_velocity_1e5_m_per_s": 2.23, "resistivity_times_mean_free_path_1e-16_ohm_m2": 25.0, "lowest_plasma_frequency_eV": 1.93, "highest_plasma_frequency_eV": 2.42, "resistivity_times_mean_free_path_along_best_axis_1e-16_ohm_m2": 20.8, "resistivity_times_mean_free_path_along_worst_axis_1e-16_ohm_m2": 30.2, "spin_polarisation_of_current_percent": 27}, "ground_state": {"method": "r²SCAN", "program": "dft", "energy_above_hull_meV_per_atom": 0, "magnetic_order": "ferromagnetic"}, "notes_on_the_results": {"notes": ["The plasma frequency is 2.42 eV at 13° from a, 2.13 along b and 1.93 at 13° from the normal to the ab plane, with a root mean square of 2.17.", "The resistivity times λ is 20.8 × 10⁻¹⁶ Ω m² at 10° from a, 25.9 along b and 30.2 at 10° from the normal to the ab plane, with a harmonic mean of 25.0.", "The mean plasma frequency is 1.73 eV for the majority spin and 1.31 eV for the minority spin, which add in squares. In these sums the two spins have 0.31 and 0.34 states per eV and atom, with root-mean-square velocities of 2.56 and 1.87 × 10⁵ m/s. With one relaxation time, the current's spin polarisation is 27%, in favour of the majority spin.", "The remaining notes are on the crystal's structure and ground state.", "DFT often gives a metal weak moments that the real one lacks, so this one's may not be real."]}, "run_times": {"this_property": ["r²SCAN single point with band energies, 3 runs (18 atoms, 288 k-points, spin-polarised): from 52 s (bands at 75 k-points) to 76 s (bands at 320 k-points) on 16 vCPUs (AMD EPYC), summing to 3.1 min.", "BoltzTraP2, band interpolation and Boltzmann transport, 2 runs (18 atoms, 18 bands): 4 s (75 irreducible k-points) and 4 s (198 irreducible k-points) on 4 vCPUs (AMD EPYC).", "Together these used 50 vCPU-minutes."]}}